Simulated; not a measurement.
{"property": "charge levels of a point defect", "host": "bixbyite In₂O₃", "formula": "In2O3", "space_group": "Ia-3", "defect": "Ga on a site of In", "symbol": "Ga_In", "method": "The defects' values and the gaps are calculated by DFT, and not measured. The main ones are the hybrid HSE06's, with PBE0's and r²SCAN's beside them where those were obtained. The program is the DFT code, a plane-wave PAW code, at 420 eV, with one mean-value k-point in each supercell. In every functional the cell is held at r²SCAN's lattice, and the host's sites and the distances between them are r²SCAN's. At each charge r²SCAN relaxed many starts in the small cell (sites, bonds made or broken, spins and random moves), and the best of those in the main cell. HSE06 then relaxed the best few at the charges that might be stable, with further starts where a carrier might settle on one atom. PBE0, whose gap is wider, relaxed HSE06's lowest states again. Charged cells have Kumagai and Oba's correction (Phys. Rev. B 89, 195205), by our own code, with the static permittivity. Band edges are the perfect crystal's in the same functional, a hybrid's from a coarse mesh plus r²SCAN's change to a fine one, and they aren't shifted to the measured gap. As a check of the size, r²SCAN's lowest structures were relaxed again in the large cell. There is no spin–orbit coupling, dispersion term or vibrational energy. Each run's spin is collinear and fixed. Open shells with no net spin were tried only on dangling bonds in a covalent crystal, or where some moments had turned over by themselves. Holes on separate anions were mostly tried only with parallel spins, so their net spin is undecided.", "known_error": "Against 60 measured levels of pairs, most of them in Si and none a deep one in an oxide, this method's HSE06 missed by 0.09 eV on average and by at most 0.42, so close levels or spins may be in the wrong order, and 14 of the 60 came out metastable or at or beyond a band's edge. Against 18 measured binding energies HSE06 missed by 0.21 eV on average and by at most 0.74, nearly always binding too strongly. Other functionals' values weren't checked against measurements. Levels in wide-gap oxides and nitrides are probably less sure, since they move with the share of exact exchange. The large cell moved about 95% of r²SCAN's levels and bindings by 0.09 eV or less, though it tends to move a layered host's further. Searching 61 defects again, with three times the random moves, found a lower state in HSE06 for 5 of them, by 0.2 to 0.5 eV, and at 7 of 183 stable charges.", "definitions": "Each charge has the lowest sites, shape and spin that were found for it, so a level may join states on unlike sites. Levels are thermodynamic. Stable charges, structures and unlabelled values are HSE06's. A level at or just beyond an edge is of a localised state, and may lie inside the real gap, above all where HSE06's is too narrow. Another functional's values are for the same charges, from its own valence band, and may lie outside its own gap. They're left out where no such state was obtained in it, or its lowest isn't counted. A state isn't counted if a carrier has over 30% of its weight spread on the far half of the atoms, so shallow, hydrogen-like levels are missing, and such a donor or acceptor shows as charged across the gap. Nor is one in which the host breaks down at an extreme charge, by joining its anions with more holes than the parts bring or by further atoms leaving their sites, though most that have a milder charge's shape do count, as do most pairs with v_O at +2. Such states weren't searched in full. A state's energy is its cell's less the perfect cell's, with its electrons exchanged at the valence band's top and no reservoir for its atoms. Its nearest atoms are in Å from its middle. An atom's moment is the spin in its share of the cell, which can be a neighbour's dangling bond's. A small v is a vacancy.", "band_gap_eV": {"HSE06": 2.6, "PBE0": 3.3, "r2SCAN": 1.66}, "stable_charges_in_HSE06": [1, 0], "charge_transition_levels": [{"transition": "(+1/0)", "above_valence_band_eV": {"HSE06": 0.24, "PBE0": 0.62}, "below_conduction_band_in_HSE06_eV": 2.36}], "states": [{"method": "HSE06", "charge": 1, "stable_for_fermi_levels_eV": [0.0, 0.24], "net_spin_μB": 1, "structure": "One Ga lies on a 6-fold site of In, with 6 O at 1.97 to 2.13 Å. Its largest moments, in μB, are 0.75 on O.", "energy_eV": {"HSE06": 1817.725}, "of_which_Kumagai_Oba_correction_eV": 0.073, "nearest_atoms": ["Ga 0.00 0.00 0.00", "O -1.21 0.82 -1.31", "O -0.80 1.29 1.32", "O 0.99 -1.38 -1.11", "O -1.24 -1.35 0.92", "O 1.41 1.25 -0.82", "O 1.30 -0.79 1.50"]}, {"method": "HSE06", "charge": 0, "stable_for_fermi_levels_eV": [0.24, 2.6], "net_spin_μB": 0, "structure": "One Ga lies on a 6-fold site of In, with 6 O at 2.05 Å.", "energy_eV": {"HSE06": 1817.966}, "of_which_Kumagai_Oba_correction_eV": 0, "nearest_atoms": ["Ga 0.00 0.00 0.00", "O -1.29 0.87 -1.33", "O 0.87 -1.33 -1.29", "O 1.29 -0.87 1.34", "O 1.34 1.29 -0.87", "O -0.87 1.34 1.30", "O -1.34 -1.29 0.87"], "next_state_found": {"method": "HSE06", "higher_by_eV": {"HSE06": 0.1}, "net_spin_μB": 0, "structure": "One Ga lies on a 6-fold site of In, with 6 O at 2.00 to 2.13 Å."}}], "search": {"charges_tried": [-2, -1, 0, 1], "r2SCAN_relaxations_in_the_small_cell": 122, "r2SCAN_relaxations_in_the_main_cell": 5, "HSE06_relaxations": 6}, "host_crystal": {"lattice": "relaxed in r²SCAN", "primitive_cell_Å": ["5.0785 5.0785 5.0785", "5.0785 -5.0785 -5.0785", "-5.0785 5.0785 -5.0785"], "atoms_Å": ["In 0.0000 0.0000 0.0000", "In 0.0000 5.0785 0.0000", "In 0.0000 0.0000 -5.0785", "In 5.0785 0.0000 0.0000", "In -2.1945 5.0785 -2.5393", "In 7.2731 0.0000 -2.5393", "In 2.1945 0.0000 -2.5393", "In 2.8840 5.0785 -2.5393", "In 2.5393 2.8840 0.0000", "In 2.5393 2.1945 -5.0785", "In 7.6178 2.1945 0.0000", "In -2.5393 2.8840 -5.0785", "In 0.0000 2.5393 -7.2731", "In 5.0785 2.5393 2.1945", "In 5.0785 2.5393 -2.8840", "In 0.0000 2.5393 -2.1945", "O 0.9685 1.4232 -3.7361", "O 4.1100 3.6553 -1.3424", "O -0.9685 3.6553 -3.7361", "O 6.0471 1.4232 -1.3424", "O 0.9685 8.7339 -1.3424", "O 4.1100 -3.6553 -3.7361", "O -0.9685 6.5017 -1.3424", "O 6.0471 -1.4232 -3.7361", "O 1.3424 6.0471 -3.6553", "O 3.7361 -0.9685 -1.4232", "O 1.3424 4.1100 -1.4232", "O 3.7361 0.9685 -3.6553", "O 3.7361 6.0471 3.6553", "O 1.3424 -0.9685 -8.7339", "O 3.7361 4.1100 1.4232", "O 1.3424 0.9685 -6.5017", "O 1.4232 6.4210 0.9685", "O 3.6553 -1.3424 -6.0471", "O 3.6553 6.4210 -0.9685", "O 1.4232 -1.3424 -4.1100", "O 3.6553 3.7361 -4.1100", "O 1.4232 1.3424 -0.9685", "O 1.4232 3.7361 -6.0471", "O 3.6553 1.3424 0.9685"], "static_permittivity_in_r2SCAN_xx_yy_zz": [10.5, 10.5, 10.5], "supercells": {"small": {"atoms": 80, "nearest_image_Å": 10.2}, "main": {"atoms": 160, "nearest_image_Å": 14.4, "matrix": [[-1, 1, 0], [-1, -1, -2], [-1, -2, -1]], "k_point": [-0.02, 0.52, -0.25]}, "large": {"atoms": 320, "nearest_image_Å": 17.6}}}, "notes_on_the_results": {"notes_with_values_in_HSE06_unless_they_name_another_method": ["In HSE06 the host traps a hole by itself, 0.11 eV from the band's edge, so a further one that a defect holds no more than 0.05 eV deeper isn't counted."]}, "run_times": ["search of many r²SCAN relaxations, four at a time, in the small cell, 4 runs (80 atoms): 260 to 1,008 s each on 16 vCPUs (AMD EPYC).", "r²SCAN relaxation, in the main cell, 6 runs: 63 to 142 s each on 8 vCPUs (AMD EPYC).", "HSE06 band edges, in the primitive cell (40 atoms): 15 s on 32 vCPUs (AMD EPYC).", "r²SCAN band edges, in the primitive cell, 2 runs (40 atoms): 7 to 12 s each on 32 vCPUs (AMD EPYC).", "HSE06 relaxation, in the main cell, 7 runs: 6 to 39 s each on one H100.", "r²SCAN relaxation, in the large cell: 54 s on 32 vCPUs (AMD EPYC).", "r²SCAN relaxation, in the large cell: 6 s on one H100.", "PBE0 relaxation, in the main cell, 3 runs: 7 to 12 s each on one H100.", "PBE0 band edges, in the primitive cell (40 atoms): 12 s on 32 vCPUs (AMD EPYC)."]}